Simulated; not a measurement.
{"title": "Diffusion of Sc through NiAl, by Ni vacancies", "series": ["Guests in NiAl, on the Ni site", "Sc in intermetallic compounds, on a host atom's site"], "method": "Plane-wave PAW DFT in our DFT code, in a neutral periodic cell of the ideal crystal, of fixed size, at 0 K, with no zero-point energy or spin–orbit coupling. The learned potential PET-OMat-S 1.0 proposed starting structures, and gives none of the values. r²SCAN relaxed them with quicker settings: a 2×2×2 k-mesh, a smearing of 0.2 eV, coarser grids, larger cores for a host's late metals, and plane waves that fade out around 390 eV. r²SCAN's energies are single points at those structures, on a 6×6×6 mesh (interpolated from a coarser one) with that cutoff at 510 eV and a search for lower electronic and magnetic states, and are extrapolated from a smearing of 0.1 eV to none. PBEsol, RPBE and optB86b-vdW gave single points on the coarse mesh, with spin only where r²SCAN has moments and with those structures stretched to each one's own lattice, and take r²SCAN's correction for the mesh.", "search": "The potential found 7 forms and tried 49 paths between them. r²SCAN then made 7 relaxations, screened the saddles that could matter by single points, and made 5 climbing-image elastic bands, from bent starts. No saddle's vibrations were calculated. The search allows one vacancy, within 5.2 Å of the guest, and at most one host atom on a wrong site, so it leaves out clusters of vacancies. This is diffusion through the perfect lattice, while in a real film grain boundaries are often much faster.", "definitions": "The migration barrier is the highest saddle of the lowest path found on which the guest can travel without end, over the defect's lowest form. The pair has to travel as a whole, so the vacancy must also get round the guest, or leave it and come back. A binding energy is positive where the two attract. The activation energies are the highest saddle over the lone guest on its site, with and without the cost of making the vacancy, and hold at low temperature while few guests are paired. But where a vacancy costs less than the binding energy, most guests on these sites are paired in equilibrium, so the one with equilibrium vacancies counts from the pair, and equals the migration barrier. Clusters aren't allowed for. A guest that prefers another sort of site has to pay that difference too. A removed host atom goes to a reservoir at either of two limits. Each is where the host meets that pure element (face-centred cubic Ni; face-centred cubic Al) or, if that comes first, where the other element's vacancies cost nothing. Each method has its own limits, which are named as in r²SCAN. These are outer bounds, which ignore antisites, the host's other compounds and any that the guest would form. A relaxation volume is by how much the defect would swell a free crystal, and directions are on the conventional cell's three axes.", "known_errors": "Against measurements, the main method's activation energies with equilibrium vacancies, taken at a pure element's chemical potential or midway between the two and not at these records' narrower limits, were 51% off on average (2.25 eV, and at worst 101% too high, for Mo in MoSi₂) for 10 cases in TiC, ZrC, NbC, NiAl, MoSi₂, TiSi₂, CoSi₂ and TiN, and 9 were too high. That misses our mark for the values. The other functionals erred alike. The cell's size and the search's limits explain a part. The rest, which wasn't tested, is probably that real samples are off stoichiometry, and diffuse by clusters of defects or along boundaries. So diffusion in a real film may be many decades faster. The barrier wasn't checked apart from the other terms. In tests, a final mesh 1.6 times as dense moved 9 barriers by 0.01 eV on average (0.4% of their size, and 0.03 eV at most), and 21 vacancies' formation energies by 0.03 eV on average (1.4% of their size, and 0.13 eV at most). Cells of twice the size moved 14 barriers by 0.09 eV on average (3.0% of their size, and 0.39 eV at most), and 12 vacancies' formation energies by 0.07 eV on average (2.3% of their size, and 0.29 eV at most). VASP in our DFT code's place moved 7 barriers by 0.01 eV on average (0.3% of their size, and 0.02 eV at most), and 4 vacancies' formation energies by 0.01 eV on average (0.3% of their size, and 0.02 eV at most). The search can miss a lower path or form. Of 53 routes that a test searched again, twice as hard and with other potentials, 4 ended with a saddle or a resting form over 0.1 eV lower, and 2 with one that much higher, by up to 23% of the barrier. Binding energies are less sure in proportion. The denser mesh moved 7 of them by 0.03 eV on average (9% of their size, and 0.06 eV at most), and the larger cells moved 10 by 0.04 eV (10%, and 0.14 eV at most).", "doubts": ["Some of these results are doubtful; see the notes after them."], "host": {"name": "NiAl", "structure": "CsCl type", "space_group": "Pm-3m (221)", "r²SCAN lattice constants, Å": [2.864, 2.864, 2.864], "r²SCAN bulk modulus, GPa": 176, "supercell": "108 sites, at least 12.15 Å from their images", "formation energy, eV per atom": {"r²SCAN": -0.67, "PBEsol": -0.67, "RPBE": -0.64, "optB86b-vdW": -0.66}, "r²SCAN mean Bader charges, e": {"Ni": -1.94, "Al": 1.94}, "r²SCAN chemical potentials, in eV from the pure elements'": {"Ni-rich": {"Ni": 0.0, "Al": -1.35}, "Al-rich (where Ni vacancies cost nothing)": {"Ni": -1.06, "Al": -0.29}}}, "values": {"migration barrier, eV": {"r²SCAN": 2.86, "PBEsol": 2.7, "RPBE": 2.45, "optB86b-vdW": 2.54}, "vacancy's formation energy, eV": {"against pure Ni": {"r²SCAN": 1.06, "PBEsol": 1.12, "RPBE": 1.04, "optB86b-vdW": 1.06}, "Ni-rich": {"r²SCAN": 1.06, "PBEsol": 1.12, "RPBE": 1.04, "optB86b-vdW": 1.06}, "Al-rich (where Ni vacancies cost nothing)": {"r²SCAN": 0.0, "PBEsol": 0.0, "RPBE": 0.0, "optB86b-vdW": 0.0}}, "activation energy with equilibrium vacancies, eV": {"Ni-rich": {"r²SCAN": 3.71, "PBEsol": 3.62, "RPBE": 3.31, "optB86b-vdW": 3.41}, "Al-rich (where Ni vacancies cost nothing)": {"r²SCAN": 2.86, "PBEsol": 2.7, "RPBE": 2.45, "optB86b-vdW": 2.54}}, "binding energy of the lowest pair, eV": {"r²SCAN": 0.21, "PBEsol": 0.2, "RPBE": 0.19, "optB86b-vdW": 0.19}, "activation energy at a fixed concentration of vacancies, eV": {"r²SCAN": 2.65, "PBEsol": 2.5, "RPBE": 2.27, "optB86b-vdW": 2.34}, "r²SCAN binding energy of a pair 4.96 Å apart, partly with the quicker settings, eV": 0.11, "the path's highest hop that moves the guest": {"in which": "an atom of Al moves 2.37 Å and the guest moves 2.29 Å", "its top over the lowest pair, eV": {"r²SCAN": 1.05, "PBEsol": 1.05, "RPBE": 0.95, "optB86b-vdW": 1.03}}, "directions": "That barrier is for travel in all three dimensions.", "agreement": "r²SCAN, PBEsol, RPBE and optB86b-vdW put the migration barrier from 2.45 to 2.86 eV, a spread of 14% of r²SCAN's value."}, "rates": {"about": "Each is log₁₀ of a rate in s⁻¹, as ν exp(−E/kT) with that functional's energy. ν is 5.2 THz, the frequency in a sine-shaped well of the limiting hop's r²SCAN height, length and mass. That leaves out the entropy and the number of equivalent hops, which can add two or more decades, and an error of 0.1 eV is 0.75 decades at 400 °C.", "one pair's passages over the highest saddle": {"100 °C": {"r²SCAN": -25.9, "PBEsol": -23.7, "RPBE": -20.4, "optB86b-vdW": -21.5}, "400 °C": {"r²SCAN": -8.7, "PBEsol": -7.5, "RPBE": -5.6, "optB86b-vdW": -6.3}, "800 °C": {"r²SCAN": -0.7, "PBEsol": 0.1, "RPBE": 1.2, "optB86b-vdW": 0.8}}}, "the lowest form, in r²SCAN": {"form": "The guest is on a site of Ni, 0.03 Å from its centre. Empty site: Ni (4.0 Å from the guest).", "guest's nearest atoms' distances, Å": {"Al": [2.65, 2.65, 2.67, 2.67, 2.67, 2.67, 2.67, 2.67], "Ni": [2.79, 2.79, 2.81, 2.81, 2.83, 2.84]}, "guest's Bader charge, e": 1.28, "guest's Bader volume, Å³": 10.0, "guest's moment, μB": 0.0, "relaxation volume, Å³": 10.8, "atoms around the guest (x y z from it, Å)": "Al 1.58 1.44 1.57; Al 1.58 -1.44 1.57; Al -1.57 1.54 1.51; Al 1.51 1.54 -1.57; Al -1.57 -1.54 1.51; Al 1.51 -1.54 -1.57; Al -1.55 -1.52 -1.56; Al -1.56 1.52 -1.56; Ni -0.01 2.79 -0.01; Ni -0.01 -2.79 -0.01; Ni -0.06 0.00 2.81; Ni 2.81 0.00 -0.06; Ni -2.83 0.00 -0.02; Ni -0.02 0.00 -2.84"}, "the highest saddle, in r²SCAN": {"on a hop in which": "an atom of Ni moves 2.95 Å", "that atom's nearest atoms' distances, Å": {"Al": [2.12, 2.26, 2.26, 2.32]}, "guest's nearest atoms' distances, Å": {"Al": [2.65, 2.66, 2.67, 2.67, 2.68, 2.69, 2.69, 2.69], "Ni": [2.79, 2.8, 2.8, 2.81, 2.81, 2.84]}, "guest's moment, μB": 0.0, "relaxation volume, Å³": 17.3, "atoms around the guest (x y z from it, Å)": "Al -1.59 -1.41 1.58; Al 1.47 -1.65 -1.47; Al -1.51 1.54 -1.58; Al 1.59 1.53 1.50; Al 1.54 1.56 -1.54; Al -1.52 -1.58 -1.56; Al -1.58 1.51 1.58; Al 1.57 -1.58 1.52; Ni -2.79 -0.02 -0.11; Ni 0.10 -0.02 2.79; Ni 2.80 -0.04 0.00; Ni -0.02 2.80 0.02; Ni 0.00 -0.04 -2.81; Ni -0.04 -2.83 0.04"}, "path": {"about": "Energies here are r²SCAN's with the quicker settings, over form A, which is the lowest with the final ones. These hops can be repeated without end, and each round advances the guest by 2.03 Å along [1 -1 0] on average.", "forms": {"A": {"energy, eV": 0.0, "form": "The guest is on a site of Ni, 0.03 Å from its centre. Empty site: Ni (4.0 Å from the guest)."}, "B": {"energy, eV": 0.1, "form": "The guest is on a site of Ni, 0.11 Å from its centre. Empty site: Ni (4.8 Å from the guest)."}, "C": {"energy, eV": 0.11, "form": "The guest is on a site of Al, 0.19 Å from its centre. Empty or shared site: Ni (2.3 Å from the guest). An atom of Al (2.7 Å from the guest) stands on a site of Ni."}}, "hops": [{"from": "A", "to": "B", "in which": "an atom of Ni moves 2.95 Å", "top, eV": 2.9}, {"from": "B", "to": "A", "in which": "an atom of Ni moves 2.95 Å", "top, eV": 2.9}, {"from": "A", "to": "C", "in which": "an atom of Al moves 2.37 Å and the guest moves 2.29 Å", "top, eV": 1.06}, {"from": "C", "to": "C", "in which": "an atom of Al moves 2.47 Å and an atom of Al moves 2.47 Å", "top, eV": 1.74}, {"from": "C", "to": "A", "in which": "an atom of Al moves 2.37 Å and the guest moves 2.29 Å", "top, eV": 1.06}]}, "notes_on_the_results": {"doubts": ["A host atom's hop limits the path, and atoms can take wrong sites well under its top. Cycles with two host atoms on wrong sites weren't tried, so the barrier is an upper bound."]}, "run_times": ["r²SCAN relaxation of the perfect supercell, in our DFT code (108 atoms): 32 s on 16 vCPUs (AMD EPYC).", "r²SCAN single points at the full cutoff, on the fine mesh with a search for lower electronic states, and on the coarse mesh, in our DFT code, 2 runs (107 to 108 atoms): 1,017 to 1,197 s each on 16 vCPUs (AMD EPYC).", "single points in PBEsol, RPBE, optB86b-vdW, in our DFT code, 2 runs (107 to 108 atoms): 82 to 93 s each on 8 vCPUs (AMD EPYC).", "relaxations of a reference crystal or molecule in each functional, in our DFT code, 8 runs (1 to 2 atoms): 6 to 23 s each on 8 vCPUs (AMD EPYC, Intel Xeon).", "a search for forms and paths with the learned potential PET-OMat-S 1.0, which only proposes structures (107 atoms): 509 s on 8 vCPUs (Intel Xeon).", "a stretch of the search for the lowest path, which is many r²SCAN relaxations and elastic bands, in our DFT code (107 atoms): 101 s on one H100.", "r²SCAN single points at the full cutoff, on the fine mesh with a search for lower electronic states, and on the coarse mesh, in our DFT code, 6 runs (107 to 108 atoms): 43 to 60 s each on one H100.", "single points in PBEsol, RPBE, optB86b-vdW, in our DFT code, 2 runs (107 to 108 atoms): 10 to 27 s each on one H100.", "a search for single sites' forms with the learned potential PET-OMat-S 1.0, which only proposes structures, 2 runs (107 to 108 atoms): 59 to 409 s each on 4 vCPUs (AMD EPYC).", "r²SCAN relaxations of one site, in our DFT code, 2 runs (107 to 108 atoms): 25 to 53 s each on 8 vCPUs (AMD EPYC)."]}